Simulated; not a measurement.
{"formula": "Rb2Pa2S5", "space_group": "Cmce", "property": "band gap", "method": {"name": "HSE06, without phonons or spin–orbit coupling", "program": "dft", "known_error": "We have no test on such magnets, and in our tests on four magnetic dioxides of actinides HSE06 missed the measured gap by 0.3 eV on average."}, "notes": ["The least direct gap is taken within one spin.", "HSE06 with spin–orbit coupling isn't set up here for magnets.", "Spin–orbit coupling, which is left out, splits a partly filled f shell, and may change this gap markedly.", "Coordinates of k are in the reciprocal axes of the conventional cell.", "The remaining notes are on the crystal's structure and ground state.", "Few compounds of Pa have been made, so a missing competing phase is likelier than usual.", "A partly filled 5f shell has several states in r²SCAN, and a calculation can end in one that is up to 0.1 eV per atom above the lowest, with another gap and another ranking of the magnetic orders.", "r²SCAN puts the filled 5f levels of protactinium too high and the empty ones too low, so the real gap may be much wider than r²SCAN's.", "The ground state's two gaps alone don't show whether spin–orbit coupling has inverted the bands.", "r²SCAN+rVV10 can choose the wrong magnetic order, or give one to a crystal that really has none."], "caution": "The crystal's structure or ground state is in some doubt; see the notes after the results.", "values": {"band_gap_eV": 0.76, "gap_type": "indirect, but nearly direct", "valence_top_at": "Γ", "conduction_bottom_at": "zone-boundary point k = (1, 0, 0)", "least_direct_gap_eV": 0.77, "least_direct_gap_at": "zone-boundary point k = (1, 0, 0)", "band_gap_with_spin_orbit_eV": null, "sizes_of_the_largest_moments_within_atomic_spheres_μB": {"Pa": 0.85}}, "structure": {"cell": {"a": 15.939, "b": 7.631, "c": 7.634}, "sites": [["Rb", "8d", 0.2085, 0, 0], ["Pa", "8f", 0, 0.1599, 0.3401], ["S", "4a", 0, 0, 0], ["S", "16g", 0.1087, 0.146, 0.6458]], "relaxed_in": "r²SCAN+rVV10", "starting_structure": "a calculated one from the Alexandria database"}, "ground_state": {"method": "r²SCAN+rVV10", "program": "dft", "energy_above_hull_meV_per_atom": 0, "band_gap_eV": 0.12, "band_gap_with_spin_orbit_eV": 0.11, "magnetic_order": "ferromagnetic", "kind_of_order_is_decided_in_this_method": false}, "notes_on_the_results": {"notes": ["Both edges belong to the majority spin.", "The remaining notes are on the crystal's structure and ground state.", "The ground state's moments on protactinium are the spins alone, without the orbital moments that spin–orbit coupling brings. The real moments on protactinium, and their order, may be quite different, or they may vanish.", "The magnetic order is undecided, since the lowest states are too close to rank with confidence."]}, "run_times": {"this_property": ["HSE06 single point with band energies, 2 runs (18 atoms, 3×3×3 k-mesh, spin-polarised): 21 min (bands at 7 k-points) and 35 min (bands at 5 k-points) on 16 vCPUs.", "HSE06 single point with band energies (18 atoms, 3×3×3 k-mesh, bands at 7 k-points, spin-polarised): 5.2 min on 32 vCPUs (Intel Xeon).", "PBEsol+U single point, 3 runs (18 atoms, 6 k-points, spin-polarised): 13 s to 7.2 min each on 4 vCPUs, summing to 8.1 min.", "PBEsol+U search for the lowest filling of the orbitals (18 atoms, 6 k-points, spin-polarised, light settings): 97 s on 4 vCPUs (Intel Xeon).", "Together these used 18 vCPU-hours."]}}